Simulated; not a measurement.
{"formula": "SrMnOS", "space_group": "Cmc2_1", "property": "magnetic ordering temperature, exchange couplings and magnons", "method": {"name": "r²SCAN fit to collinear orders' energies, with a classical Monte Carlo", "program": "The DFT code and UppASD 6.0.2", "known_error": "On insulators in our tests, it came within a quarter of the measured ordering temperature for 8 of 17, and was mostly too high."}, "notes": ["The couplings are from the energies of collinear orders, with the relaxed crystal held. 17 runs were made, in cells of up to 32 atoms. The k-meshes have 18 to 60 points.", "The Curie–Weiss temperature is much rougher than an ordering temperature, and can have the wrong sign where couplings compete.", "A coupling's neighbours are the number of such pairs that an atom of its first site has, on average.", "With the same couplings, quantum spins S would have mean-field and Curie–Weiss temperatures (S + 1)/S times as large as these classical ones.", "For Cr, Mn, Fe and Ni, r²SCAN's couplings are about 1.2 to 2.2 times too strong (judging by Alaei et al., arXiv:2504.15764). Classical spins order too low, which partly hides that in the temperature.", "The remaining notes are on the crystal's structure and ground state.", "r²SCAN can choose the wrong magnetic order, or give one to a crystal that really has none."], "caution": "Some of these results are doubtful; see the notes after them.", "structure": {"cell": {"a": 3.963, "b": 13.534, "c": 6.007}, "sites": [["Sr", "4a", 0, 0.1576, 0], ["Mn", "4a", 0, 0.4367, 0.0796], ["O", "4a", 0, 0.4396, 0.4113], ["S", "4a", 0, 0.1657, 0.4968]], "relaxed_in": "r²SCAN", "starting_structure": "a calculated one from the Open Quantum Materials Database"}, "values": {"neel_temperature_K": 220, "mean_field_temperature_K": 562, "curie_weiss_temperature_K": -608, "model_keeps_the_order": true, "magnon_bandwidth_meV": 58, "fastest_magnon_speed_km_per_s": 22, "mean_spins_with_what_they_induce_μB": {"Mn": 5.0}, "chief_couplings": [{"pair": "Mn–Mn", "distance_Å": 3.46, "neighbours": 2, "spins": "opposed", "J_meV": -46.9}, {"pair": "Mn–Mn", "distance_Å": 3.96, "neighbours": 2, "spins": "opposed", "J_meV": -27.5}, {"pair": "Mn–Mn", "distance_Å": 5.26, "neighbours": 4, "spins": "parallel", "J_meV": -0.5}, {"pair": "Mn–Mn", "distance_Å": 6.01, "neighbours": 2, "spins": "parallel", "J_meV": -0.9}, {"pair": "Mn–Mn", "distance_Å": 6.2, "neighbours": 4, "spins": "half opposed", "J_meV": -0.7}, {"pair": "Mn–Mn", "distance_Å": 7.05, "neighbours": 4, "spins": "half opposed", "J_meV": -0.27}, {"pair": "Mn–Mn", "distance_Å": 7.2, "neighbours": 4, "spins": "opposed", "J_meV": -0.13}]}, "ground_state": {"method": "r²SCAN", "program": "dft", "energy_above_hull_meV_per_atom": 4, "magnetic_order": "antiferromagnetic"}, "notes_on_the_results": {"notes": ["They are fitted to E = −Σ J e·e over pairs of unit vectors, so a positive J favours parallel spins. There are 7 couplings, out to 7.2 Å, which take in those of longer bonds. The fit misses the energies by 0.11 meV per spin, where those energies span 150 meV per spin.", "All of one atom's couplings add up to: Mn +145 meV. In such a sum each counts as positive where it favours this order. In the model, parallel spins lie 151 meV per spin above this order, with the structure held.", "In the model this order is stable against every small turn, so no spiral, canting or other order lies lower.", "In one direction its order has next to no stiffness, since its layers or chains are hardly coupled or since couplings cancel, and a lone layer or chain of such spins never quite orders. So the Monte Carlo's figure is only an estimate: the temperature at which the order spreads across the finite sample that was simulated, or across one of its layers. Whether and where the real crystal orders would depend on its anisotropy and on quantum fluctuations, which are left out.", "The magnons are from linear spin-wave theory without anisotropy. The long waves' speed in the slowest direction couldn't be settled.", "The remaining notes are on the crystal's structure and ground state.", "Without a U, the gap in r²SCAN of a compound with moments on an open d shell can be several times too narrow."]}, "run_times": {"this_property": ["r²SCAN single point, 13 runs (spin-polarised): from 14 s (8 atoms, 60 k-points) to 30 s (16 atoms, 36 k-points) on 4 vCPUs (AMD EPYC), summing to 5.0 min.", "r²SCAN single point, 4 runs (spin-polarised): from 10 s (16 atoms, 30 k-points) to 17 s (32 atoms, 18 k-points) on 16 vCPUs (AMD EPYC), summing to 53 s.", "UppASD, classical Heisenberg Monte Carlo temperature scan with the model's ground state and spin waves (4 spins and 44 couplings per cell, supercells of some thousands of spins): 22 s on 16 vCPUs (AMD EPYC).", "Together these used 40 vCPU-minutes."]}}